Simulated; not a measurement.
{"formula": "Ca2Pt3Zn", "space_group": "R-3m", "property": "electron–phonon coupling and superconductivity", "method": {"name": "Harmonic phonons and their coupling to the electrons by linear response in PBEsol, with spin–orbit coupling, and then the isotropic Eliashberg equations, with an assumed μ* of 0.13, the conventional value (arXiv:cond-mat/9604124), which we take at the phonons' root mean square energy", "program": "dft", "known_error": "In our tests on 11 heavy superconductors it gave 0.4 to 3.4 times the measured transition temperatures, and typically 0.8 times."}, "notes": ["The mesh of phonons stands for a supercell 12 Å wide. The electrons' smearing of 0.4 eV, with which the phonons were calculated, can hide a weak charge-density wave. For the sums over the Fermi surface, the phonons and their coupling were interpolated onto a much denser mesh.", "With an eighth of the points on the mesh for the Fermi surface, λ comes out within 1%. The full mesh's density of states is within 3% of the converged one. The phonons' own mesh wasn't refined. At q = (0, 0, 1.5) and q = (0.5, 0, 0.5) in the reciprocal axes of the cell that is given, where a distortion would double the primitive cell, the phonons are merely interpolated, so an instability there could be missed.", "A transition temperature of zero means that none was found down to 0.1 K.", "It's in PBEsol since we don't run r²SCAN's linear response with spin–orbit coupling."], "caution": "Some of these results are doubtful; see the notes after them.", "structure": {"cell": {"a": 5.56, "c": 12.343}, "sites": [["Ca", "6c", 0, 0, 0.3746], ["Pt", "9d", 0.5, 0, 0.5], ["Zn", "3a", 0, 0, 0]], "relaxed_in": "r²SCAN", "starting_structure": "a calculated one from the Alexandria database"}, "values": {"electron_phonon_coupling_lambda": 0.19, "lambda_by_the_element_that_moves": {"Ca": 0.04, "Pt": 0.13, "Zn": 0.02}, "three_lowest_branches_share_of_lambda_percent": 32, "most_strongly_coupled_share_of_the_zone_that_gives_half_of_lambda_percent": 41, "superconducting_temperature_K": 0.0, "superconducting_temperature_at_other_mu_star_K": {"0.10": 0, "0.16": 0}, "superconducting_temperature_anisotropic_K": 0.0, "sommerfeld_coefficient_with_phonon_enhancement_mJ_per_K2_per_mol_of_formula_units": 5.2, "states_of_both_spins_at_fermi_level_per_eV_per_atom": 0.31, "plasma_energy_eV": 3.5, "root_mean_square_fermi_speed_1e6_m_per_s": 0.52, "coupling_weighted_logarithmic_mean_phonon_energy_meV": 13, "coupling_weighted_root_mean_square_phonon_energy_meV": 15, "lambda_times_mean_square_phonon_energy_meV2": 42, "phonon_energy_below_which_half_of_lambda_lies_meV": 12, "highest_phonon_energy_meV": 31}, "ground_state": {"method": "r²SCAN", "program": "dft", "energy_above_hull_meV_per_atom": 0, "magnetic_order": "none"}, "notes_on_the_results": {"notes": ["The values aren't for the structure given, but for the one to which it relaxes again in PBEsol without spin–orbit coupling, where its volume is 1.9% smaller."]}, "run_times": {"this_property": ["PBEsol single point, 2 runs (6 atoms): 4 s (80 k-points) and 12 s (1,024 k-points) on 4 vCPUs (Intel Xeon).", "PBEsol relaxation (6 atoms, 7×7×7 k-mesh, 6 steps): 11 s on 4 vCPUs (Intel Xeon).", "PBEsol+SOC DFPT electron–phonon coupling with its ground state, Boltzmann resistivity and Eliashberg equations (6 atoms, 432 k-points, 16-point q-mesh, 8,192-point fine k- and q-mesh): 79 min on 60 vCPUs (Intel Xeon).", "Together these used 79 vCPU-hours."]}}